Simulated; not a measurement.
{"formula": "V4Cr3Ga", "space_group": "P4/mmm", "property": "magnetic ground state among collinear orders", "method": {"name": "r²SCAN", "program": "dft", "known_error": "On metals of V to Ni other than oxides and halides in our tests, it told rightly whether a magnet has a net moment or is an antiferromagnet in 82 of 96, made strong magnets' net moments 14% too large on average, and gave moments to 13 of 22 that have no magnetic order. Its competing phases and elements may have used any of our builds. Put on one zero, their energies agreed within 0.13 meV per atom in nine of ten, but about one magnetic run in fifty ended in another state."}, "notes": ["The moments are spins alone, and a site's is that within a sphere whose radius is about 0.4 of its atom's shortest bond.", "A label such as Cr1 counts that element's sites, in the structure's order.", "Moments that are too large can reverse the polarisation's sign, as they do in iron.", "r²SCAN puts the magnetic metals Cr, Fe and Co too low in energy beside many of their compounds, so one that has been made can seem unstable, most of all where that element is among its competing phases.", "In our tests r²SCAN made most magnetic metals' net moments too large, a few by over half. A weak moment can be several times too large, and even a large one may not be real."], "caution": "Some of these results are doubtful; see the notes after them.", "values": {"magnetic_order": "ferrimagnetic", "kind_of_order_is_decided_in_this_method": true, "net_moment_μB_per_formula_unit": 0.27, "magnetisation_T": 0.031, "site_moments_μB": {"V": -0.91, "Cr1": 1.56, "Cr2": 1.52, "Cr3": 1.14}, "spin_polarisation_at_fermi_level_percent": -19, "list_of_orders": [{"order": "the ground state's order (spins opposed in all of the Cr1–V pairs at 2.52 Å)", "energy_meV_per_magnetic_atom": 0}, {"order": "no moments", "energy_meV_per_magnetic_atom": 26}]}, "structure": {"cell": {"a": 4.191, "c": 5.903}, "sites": [["V", "4i", 0, 0.5, 0.2385], ["Cr", "1a", 0, 0, 0], ["Cr", "1b", 0, 0, 0.5], ["Cr", "1c", 0.5, 0.5, 0], ["Ga", "1d", 0.5, 0.5, 0.5]], "relaxed_in": "r²SCAN", "starting_structure": "a calculated one from the Alexandria database"}, "ground_state": {"method": "r²SCAN", "program": "dft", "energy_above_hull_meV_per_atom": 93}, "notes_on_the_results": {"notes": ["By their coarse meshes of k-points, the list's energies can be several meV off.", "The polarisation is averaged over about 0.1 eV, and is negative since it favours the minority spin.", "Spins are opposed in all of the Cr1–V pairs at 2.52 Å and in all of the Cr3–V pairs at 2.52 Å.", "This is the lowest state found from 41 collinear starts. The list's distances and energies, per V or Cr atom, are from rougher runs with fewer k-points, on the structure relaxed from parallel spins. Some spins of a parallel start turned over by themselves, so there is no relaxed parallel state to compare with."]}}